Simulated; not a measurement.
{"formula": "PdSe", "space_group": "P4_2/mbc", "property": "point defect", "of": {"defect": "Cl on Se's site", "site": ["Se", "8g", 0.4036, 0.9036, 0.25]}, "method": {"name": "r²SCAN supercell at one k-point, searched from several starting structures in PBEsol, corrected for its size, and set against HSE06's band edges", "program": "VASP 6.6.1, with our DFT code for the band edges and the permittivity, and pydefect 0.10.1 for the correction", "known_error": "Twenty donors' levels were 0.15 eV from measured ones on average, but the seven deeper than 0.1 eV were 0.4 off and the worst 1.4; formation energies were 0.5 eV off for Schottky and Frenkel pairs, nearly all in halides, and a like calculation of neutral oxygen vacancies was 0.8 eV off."}, "notes": ["Only the nearest neighbours are listed, so longer bonds may be left out."], "caution": "Some of these results are doubtful; see the notes after them.", "structure": {"cell": {"a": 11.688, "c": 7.057}, "sites": [["Pd", "8g", 0.1128, 0.6128, 0.25], ["Pd", "8h", 0.0448, 0.1303, 0], ["Pd", "8h", 0.2314, 0.3578, 0], ["Se", "8g", 0.4036, 0.9036, 0.25], ["Se", "16i", 0.1103, 0.823, 0.2245]], "relaxed_in": "r²SCAN", "starting_structure": "a measured one from the Crystallography Open Database"}, "values": {"host_band_gap_eV": 0.92, "stable_charges": [1, 0], "further_charges_may_be_stable": true, "transition_levels": [{"charges": "+1/0", "above_valence_band_eV": 0.91, "below_conduction_band_eV": 0.01, "kind": "shallow donor"}], "formation_energy_with_fermi_level_at_valence_band_top_eV": {"+1": -0.1, "0": 0.81}, "formation_energy_with_fermi_level_in_mid_gap_eV": 0.36, "growth_for_these_energies": {"favours_the_defect": "most", "chemical_potentials_from_elements_at_0_K_eV": {"Cl": -1.2, "Se": -0.61}, "in_equilibrium_with": ["Cl₂ gas at 1000 K and 1 bar", "solid Pd₁₇Se₁₅ from the Materials Project"]}}, "ground_state": {"method": "r²SCAN", "program": "our DFT code", "energy_above_hull_meV_per_atom": 0, "magnetic_order": "none"}, "notes_on_the_results": {"notes": ["Charges from +1 to −1 were calculated, in a supercell of 96 atoms whose images lie 13.7 Å apart. There, at one mean-value k-point, away from Γ, VASP relaxed eleven defect structures with PBEsol, and then, with r²SCAN, the best at each charge that the defect held. A relaxation stops, often at its first step in the second functional, once it is predicted to gain under 4 meV more in the first or 8 meV in the second, and that gain is counted. One that runs out of steps may have up to 50 meV left. The size correction (after Kumagai and Oba) uses a static permittivity of 20 to 21 by axis, from our DFT code's perturbation theory with r²SCAN. That functional gives this crystal a direct gap of only 0.50 eV, so the permittivity is a rough one, from a coarse k-mesh that avoids the points of high symmetry. Of two sites it is on the one that is lowest at a charge of +1, by 0.07 eV in PBEsol. Its other charges were started only there, and on another site its levels may differ.", "Aligned by the mean electrostatic potential, HSE06's valence-band top lies 0.42 eV below r²SCAN's, and its conduction-band bottom 0.14 eV above r²SCAN's, whose gap is 0.35 eV with the supercell's settings. Unless it is said below, a deep level stays put while those edges move, so its depth changes by that edge's shift.", "The level (+1/0) is shallow: no deeper state of its electron was found by a search that began in PBEsol, and a hydrogen-like model with a calculated band mass of 0.36 free-electron masses binds it by roughly 0.011 eV.", "At a charge of +1, it has 4 Pd at 2.42 to 2.47 Å, where Se had 4 Pd at 2.43 to 2.45 Å.", "This method can miss carriers that trap themselves on low-spin Co in its oxides, so it may miss one on Pd here, and a shallow level may in truth be deep. At a charge of −1 the extra electrons spread widely from each of the search's usual starting structures that settled in PBEsol, whose conduction band lies too low. So four distorted starting structures were relaxed again at a k-point where that band lies 0.17 eV higher. None gave a settled structure with those electrons localised in the gap. A DX centre isn't ruled out.", "Cl₂ is taken as no richer than at 1000 K and 1 bar, and all else is at 0 K. With the Fermi level less than 0.10 eV above the valence-band top its energy is below zero, so it would form until it had pushed the Fermi level back.", "Another form of this crystal is 1 meV per atom lower, so this one may be unstable to a distortion that this supercell can't hold.", "The remaining notes are on the crystal's structure and ground state.", "In r²SCAN, a gap as narrow as this crystal's is often half the real one, or less."]}, "run_times": {"this_property": ["Our DFT code, r²SCAN single point (48 atoms, 12 k-points): 3.4 min on 4 vCPUs (AMD EPYC 7R43).", "Our DFT code, HSE06 single point with band energies (48 atoms, 4 k-points, bands at 6 k-points): 9.0 min on 32 vCPUs (AMD EPYC).", "Our DFT code, HSE06 single point (48 atoms, 4 k-points): 3.1 min on 32 vCPUs (AMD EPYC).", "Our DFT code, r²SCAN single point with band energies (48 atoms, 36 k-points, bands at 4 k-points): 2.7 min on 4 vCPUs (Intel Xeon Platinum 8259CL).", "Our DFT code, r²SCAN DFPT permittivity and Born charges with their ground state (48 atoms, 8 k-points): 33 min on 16 vCPUs (AMD EPYC).", "Our DFT code, r²SCAN DFPT Γ-point phonons with their ground state (48 atoms, 8 k-points): 13 min on one H100 GPU.", "pydefect, finite-size charge corrections, 10 runs: 2 s each on 4 vCPUs (AMD EPYC), summing to 20 s.", "Its runs, timed or not, include those on the perfect crystal, and any on an element, but not those behind its hull of competing phases."]}}